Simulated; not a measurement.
{"formula": "Nb4InB2S", "space_group": "P-6m2", "property": "plasma frequency and Fermi velocity", "method": {"name": "r²SCAN", "program": "The DFT code and BoltzTraP2 26.3.1", "known_error": "In our tests on 28 metals, its plasma frequencies missed the measured ones by 13% in the median and were mostly too high, most of all in the magnets Fe and FeSn, at 1.7 and 2.6 times the measured."}, "notes": ["BoltzTraP2 interpolated the bands from 2240 irreducible k-points. The sums over the Fermi surface are at 300 K, without spin–orbit coupling. The plasma frequency is Drude's, unscreened. All electrons are taken to have one mean free path λ, which isn't calculated. Correlations that make electrons heavier are left out."], "values": {"plasma_frequency_eV": 3.32, "rms_fermi_velocity_1e5_m_per_s": 4.34, "resistivity_times_mean_free_path_1e-16_ohm_m2": 20.8, "lowest_plasma_frequency_eV": 3.21, "highest_plasma_frequency_eV": 3.38, "resistivity_times_mean_free_path_along_best_axis_1e-16_ohm_m2": 19.8, "resistivity_times_mean_free_path_along_worst_axis_1e-16_ohm_m2": 23.1}, "structure": {"cell": {"a": 3.313, "c": 12.948}, "sites": [["Nb", "2g", 0, 0, 0.3684], ["Nb", "2h", "1/3", "2/3", 0.1838], ["In", "1a", 0, 0, 0], ["B", "2i", "2/3", "1/3", 0.2723], ["S", "1d", "1/3", "2/3", 0.5]], "relaxed_in": "r²SCAN", "starting_structure": "a calculated one from the Open Quantum Materials Database"}, "ground_state": {"method": "r²SCAN", "program": "dft", "energy_above_hull_meV_per_atom": 0, "magnetic_order": "none"}, "notes_on_the_results": {"notes": ["The plasma frequency is 3.38 eV in the ab plane and 3.21 along c, with a root mean square of 3.32. On their own k-mesh, these sums have 0.34 states per eV and atom at the Fermi level.", "The resistivity times λ is 19.8 × 10⁻¹⁶ Ω m² in the ab plane and 23.1 along c, with a harmonic mean of 20.8."]}, "run_times": {"this_property": ["r²SCAN single point with band energies, 2 runs (8 atoms, 432 k-points): 12 s (bands at 72 k-points) and 19 s (bands at 132 k-points) on 4 vCPUs (AMD EPYC).", "r²SCAN single point with band energies, 7 runs (8 atoms, 432 k-points): from 10 s (bands at 320 k-points) to 50 s (bands at 2,240 k-points) on 16 vCPUs (AMD EPYC), summing to 2.5 min.", "BoltzTraP2, band interpolation and Boltzmann transport, 5 runs (8 atoms, 5 bands): from 3 s (132 irreducible k-points) to 41 s (2,240 irreducible k-points) on 4 vCPUs (Intel Xeon), summing to 61 s.", "Together these used 47 vCPU-minutes."]}}